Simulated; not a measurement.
{"formula": "YNi4Pt8", "space_group": "I4/mmm", "property": "magnetocrystalline anisotropy and orbital moments", "method": {"name": "r²SCAN with spin–orbit coupling, in the projected form, by second variation, summed by tetrahedra, without the spins' canting", "program": "dft", "known_error": "On 20 ferromagnetic metals in our tests, given their measured structures and orders, it had the measured easy direction for 16 and the anisotropy constant within a factor of two for 10, but another order can reverse its sign. r²SCAN has no unique form for spins that can tilt. On 60 random magnets with small cells, in the DFT code but with smearing, older PAW data and coarser k-meshes, the spin–orbit part in its multicollinear form, which we trust less, differed from the projected form's by a median of 21%, and had the other sign for 6."}, "notes": ["With so heavy an element, second variation can be a third off a self-consistent result.", "The anisotropy is for 0 K, and includes the dipolar energy. We haven't tested the orbital moments against measurements.", "An element's sites are numbered as they come in the structure.", "The remaining notes are on the crystal's structure and ground state.", "r²SCAN can give a metal moments that are too large, or that the real one lacks, and can choose the wrong order."], "values": {"anisotropy_constant_MJ_per_m3": -1.96, "anisotropy_energy_meV_per_magnetic_atom": -0.59, "easy_plane_at_right_angles_to": "c", "direction_is_clear_of_the_k_point_error": true, "field_that_turns_it_out_of_the_plane_T": 14, "spin_magnetisation_T": 0.34, "orbital_moments_μB": {"spins along c": {"Y": -0.008, "Ni": -0.014, "Pt1": 0.076, "Pt2": 0.095}, "spins along a": {"Y": -0.005, "Ni": 0.014, "Pt1": 0.083, "Pt2": 0.083}}}, "structure": {"cell": {"a": 8.755, "c": 5.057}, "sites": [["Y", "2a", 0, 0, 0], ["Ni", "8f", 0.25, 0.25, 0.25], ["Pt", "8i", 0.3407, 0, 0], ["Pt", "8j", 0.2793, 0.5, 0]], "relaxed_in": "r²SCAN", "starting_structure": "a calculated one from the Alexandria database"}, "ground_state": {"method": "r²SCAN", "program": "dft", "energy_above_hull_meV_per_atom": 53, "magnetic_order": "ferromagnetic"}, "notes_on_the_results": {"notes": ["Spin–orbit coupling is added to the collinear state by second variation. In r²SCAN the spin moments within atomic spheres are Y −0.03, Ni 0.99, Pt1 0.26, Pt2 0.28 μB.", "The spins lie in the plane at right angles to c. Along c they cost 0.59 meV per magnetic atom more, so K = −1.96 MJ/m³, to within about 0.06 from the k-points and how they are summed.", "In meV per magnetic atom, the energy along a less that along c is made of −0.61 from spin–orbit coupling in second variation with smearing, +0.01 from removing the smearing and +0.01 from the dipolar fields between the atoms (without a sample's shape). Half the change in each element's spin–orbit energy is Y +0.00, Ni −0.38, Pt +0.41. That splits what two elements cause together equally between them, and would add up to the first part if second order were exact. Here the shares add up to +0.03, which is far from it, so they are at best a rough guide to which element causes the anisotropy.", "Orbital moments are means over a site's atoms, projected on orthogonalised (Löwdin) atomic orbitals, in second variation, and positive where parallel to the atom's spin.", "As a magnet it has no easy axis, and so no magnetic hardness.", "The dipolar part is summed over the spin density of the run without spin–orbit coupling. It leaves out each atom's field on itself, taking an atom to be all the points that lie nearest to it.", "In its projected form, r²SCAN sees the spin density only along the direction that is being tested, so a tilt of the spins away from that direction has no exchange field. Symmetry lets the spins cant when they lie along some of these directions. The projected form leaves out the energy of that canting, which can exceed the whole anisotropy, and reverse its sign.", "By the DFT code's own check, second variation's spin–orbit part may be off even in sign, through terms of higher order in the coupling or too coarse a k-mesh.", "By the DFT code's own check, the state without spin–orbit coupling may be unstable. No lower one was sought, and it could have another anisotropy.", "The finest k-mesh has 9,720 points. The directions' energies are summed on it by tetrahedra, which have no smearing but converge more slowly with the k-mesh. The density, the spin and orbital moments and the elements' shares have a Gaussian smearing of 0.1 eV. The PAW data and the cutoff, of 627 eV, are the defaults of the DFT code."]}, "run_times": {"this_property": ["r²SCAN single point (13 atoms, 360 k-points, spin-polarised): 44 s on 8 vCPUs (Intel Xeon).", "NumPy and SciPy, dipolar sum over the spin density: 7 s on 8 vCPUs (Intel Xeon).", "r²SCAN single point with force-theorem magnetic anisotropy, continued from the converged state, 2 runs (13 atoms, 360 k-points, spin-polarised): 6.3 min (2,880-point k-mesh for the non-self-consistent bands) and 14 min (9,720-point k-mesh for the non-self-consistent bands) on 8 vCPUs (Intel Xeon).", "Together these used 2.8 vCPU-hours."]}}